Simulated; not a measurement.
{"formula": "La2Cu4AlSn3", "space_group": "P-4m2", "property": "optical response and colour of a metal", "method": {"name": "r²SCAN", "program": "dft", "known_error": "In our tests on 21 metals, its reflectance near 633 nm missed the measured one by 4 percentage points in the median, but by 19 to 28 in copper, TiN and AuAl₂, and in an earlier test by 38 in VN."}, "notes": ["The spectrum is that of independent particles, without local fields or spin–orbit coupling. The free electrons' damping isn't calculated, but taken as 0.1 eV. The transitions between bands are smeared by 0.1 eV, and their lifetimes, which would smooth peaks and dips, are left out.", "A reflectance is a flat surface's at normal incidence, and the colour is that of its mirror reflection in daylight. They and ε are means over polarisations. The film is free-standing and has that mean ε, and the sunlight is AM1.5G. The sphere is far smaller than the wavelength, and a value for a range is a mean over photon energy.", "r²SCAN puts the filled d bands of Cu too high, so any transitions from them begin too low, in a true metal by some tenths of an eV. r²SCAN misplaces the f levels of La, so the transitions from or to them are unreliable.", "The lowest plasmon is taken as the first energy at which ε₁ rises through zero with an ε₂ under 2, or under 5 if that zero is sharp. The strongest peak of energy loss can lie far higher. Over 8 eV ε₁ often grazes zero, so the plasmon can be many eV wide, and another zero could have counted. Its energy hasn't been tested against measurement."], "structure": {"cell": {"a": 4.4, "c": 10.667}, "sites": [["La", "2g", 0, 0.5, 0.246], ["Cu", "1a", 0, 0, 0], ["Cu", "1b", 0.5, 0.5, 0], ["Cu", "2g", 0, 0.5, 0.6281], ["Al", "1c", 0.5, 0.5, 0.5], ["Sn", "1d", 0, 0, 0.5], ["Sn", "2g", 0, 0.5, 0.8698]], "relaxed_in": "r²SCAN", "starting_structure": "a calculated one from the Alexandria database"}, "values": {"unscreened_plasma_energy_of_free_electrons_eV": 4.53, "least_unscreened_plasma_energy_over_polarisations_eV": 3.7, "polarisation_of_plasmon_and_onset": "across c", "lowest_plasmon_eV": 13.34, "interband_onset_eV": null, "reflectance_percent": {"450 nm": 47, "550 nm": 51, "633 nm": 50, "650 nm": 50}, "permittivity_at_633_nm": {"ε1": 2.1, "ε2": 18}, "interband_ε2": {"0.5 eV": 49, "0.75 eV": 28, "1 eV": 19, "1.25 eV": 15, "1.5 eV": 17, "2 eV": 18, "3 eV": 13, "5 eV": 9.0}, "colour_CIELAB": {"L*": 77, "a*": -2, "b*": 4, "C*": 4}, "sunlight_absorbed_by_an_opaque_piece_percent": 44, "daylight_through_a_10_nm_film_percent": 26, "width_of_hyperbolic_range_eV": 0.0, "absorption_of_a_small_sphere_in_water_um2_per_um3": {"400 to 700 nm": 16, "700 to 1350 nm": 7.4}, "mean_interband_ε2_from_800_to_2500_nm": 23}, "ground_state": {"method": "r²SCAN", "program": "dft", "energy_above_hull_meV_per_atom": 13, "magnetic_order": "none"}, "notes_on_the_results": {"notes": ["The free electrons' plasma energy is 4.53 eV (4.9 across c and 3.7 along c). The plasmon is given for light polarised across c, where the crystal conducts best. That polarisation's ε₁ first rises through zero at 1.35 eV, but with an ε₂ of 16 that is too damped to count as a plasmon. The lowest zero that is sharp, or has little loss, is the plasmon at 13.34 eV.", "For light polarised across c, the ε₂ of the transitions between bands is already over 1 at 0.3 eV, the lowest energy that is looked at, so no onset is given. A clear window, in which it stays under 1 just above the plasmon, is looked for only where the plasmon lies under 5 eV.", "At 633 nm, depending on the polarisation, it reflects 51% across c and 47% along c, a contrast of 4 points.", "The absorption of a small sphere of it in water has no strong, clear peak between 0.5 and 5 eV, but rises to 58 μm² per μm³ by 5 eV. The sphere's plasmon needs ε₁ near −3.5 and a small ε₂.", "From 2.15 eV to 3.26 eV, ε₁ is negative for one polarisation and positive for another, and that is the widest of several such stretches. But to count as hyperbolic it has to be larger in size than ε₂ in both, and no such range is 0.05 eV wide. Within that stretch it comes nearest at 2.54 eV, where ε is −2.4 + 15i across c and 1.8 + 12i along c."]}, "run_times": {"this_property": ["r²SCAN single point with independent-particle optics (10 atoms, 294 k-points, 147-point k-mesh for the optics, 157 bands, k·p interpolation between the k-points): 2.0 min on 4 vCPUs (AMD EPYC)."]}}